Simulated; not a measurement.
{"formula": "BiMg2GaO6", "space_group": "R3", "property": "large polarons", "method": {"name": "r²SCAN, by Fröhlich's model and Feynman's solution of it, from the band masses, the Born charges and the vibrations at Γ", "program": "dft", "known_error": "In our tests on six simple semiconductors and halides, the electrons' coupling lay within 20% of the value that follows from measurements in five (listed by Devreese, arXiv:cond-mat/0004497) and was half of it in CuCl (whose measured phonon we took from memory), and holes, edges of d or f bands and compounds of Pb, Bi or Po weren't tested."}, "notes": ["Spin–orbit coupling is left out. Where an edge is made of the levels of Bi, other than s levels, it can change that carrier's mass severalfold, and the other values change with the mass.", "Masses are in electron masses, at the polar phonons' energy from each band edge, and α is the Fröhlich coupling. The model leaves out short-range forces, which can trap a carrier whatever its α.", "Here k is in the reciprocal vectors of the cell that is given.", "The remaining notes are on the crystal's structure and ground state.", "The gap in r²SCAN is typically 20 to 30% too narrow, by our tests."], "structure": {"cell": {"a": 5.212, "c": 13.942}, "sites": [["Bi", "3a", 0, 0, 0], ["Mg", "3a", 0, 0, 0.2085], ["Mg", "3a", 0, 0, 0.7103], ["Ga", "3a", 0, 0, 0.4981], ["O", "9b", 0.0134, 0.6989, 0.1052], ["O", "9b", 0.0416, 0.3741, 0.2682]], "relaxed_in": "r²SCAN", "starting_structure": "a calculated one from the Alexandria database"}, "values": {"electron_frohlich_coupling": 1.22, "electron_polaron_binding_meV": 86, "electron_polaron_mass_m_e": 0.5, "hole_frohlich_coupling": null, "hole_polaron_binding_meV": null, "hole_polaron_mass_m_e": null, "mean_longitudinal_polar_phonon_meV": 70}, "ground_state": {"method": "r²SCAN", "program": "dft", "energy_above_hull_meV_per_atom": 36, "magnetic_order": "none"}, "notes_on_the_results": {"notes": ["ε∞ is 4.60 and ε₀ is 13.1, and 1/ε∞ − 1/ε₀, as a mean over directions, is 0.141. The longitudinal polar modes that screen most lie between 43 and 82 meV.", "Electrons, at Γ: the conductivity mass is 0.40, and α uses ⟨√m⟩² = 0.38. Summed over the polar modes, α is 1.22, and with a mean phonon of 70 meV the length √(ħ/2mω) is 12.0 Å. The polaron is bound by 86.5 meV, and its mass is 0.50.", "Holes, at a point near k = (0.31, −0.15, 0.06): the conductivity mass is 3.4, and α uses ⟨√m⟩² = 3.4. Summed over the polar modes, α is 3.67, and with a mean phonon of 70 meV the length √(ħ/2mω) is 4.0 Å. The polaron is bound by 270 meV, and its mass is 9.0. With the band's anisotropy, the coupling adds to the polaron's mass, to first order, as α = 4.35 would in a round band. By direction and band, the masses run from about 1.4 to 10 or more, so one mass stands for them only roughly. So heavy a carrier, with so short a length, may really be a small polaron, which this model doesn't describe. The band is no ellipsoid, and by a rough estimate its warping could change the polaron's mass by over a fifth. Another valley at the zone-boundary point k = (0, 0.5, 1), 0.10 eV further from the gap, is left out. None of these numbers for the holes counts as a value, since in some directions their band turns back short of the energy at which its mass is fitted, so that the fitted masses jump from one direction to the next.", "Each band within 0.12 eV of an edge is calculated out to 0.4 Å⁻¹ from it, and interpolated smoothly between the calculated directions. The conductivity mass is from the carriers' mean squared speed in those bands, by Boltzmann's weights. Their kT is set to two fifths of the phonons' energy, so that a parabolic band's current would be carried at that energy.", "For the coupling and the range of masses, a band is taken as a parabola in each direction, which understates α and the polaron's mass where it flattens further out. Where it doesn't reach the phonons' energy, the parabola is fitted where it comes nearest to that, and is rough. In the coupling, a split-off band counts by its Boltzmann factor at 300 K, or is left out if it's over 0.04 eV away and flat in some direction. A polaron's mass is the conductivity mass times the factor that Feynman's whole solution gives for the ellipsoid that best fits its band."]}, "run_times": {"this_property": ["r²SCAN DFPT Γ-point phonons, permittivity and Born charges with their ground state (10 atoms, 5×5×5 k-mesh, further k-points of its own for the field's response): 28 s on 16 vCPUs (AMD EPYC).", "r²SCAN single point with band energies, 5 runs (10 atoms, 98 k-points): from 5 s (bands at 1 k-point) to 12 s (bands at 77 k-points) on 4 vCPUs, summing to 37 s.", "r²SCAN single point with band energies (10 atoms, 98 k-points, bands at 393 k-points): 15 s on 16 vCPUs (AMD EPYC).", "Together these used 14 vCPU-minutes."]}}